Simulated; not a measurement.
{"material": "amorphous SiO₂/largely crystalline HfO₂ with an oxide layer of 50% Cs and 50% Tl", "family": "dipole layers between amorphous silica and largely crystalline hafnia", "design": {"dopant": "Tl", "codopant": "Cs", "share": 50}, "added_cations_1e14_per_cm2": {"Cs": 3.63, "Tl": 3.63}, "method": "Learned potentials made this structure. NEP89 quenched the two films, and PET-MAD relaxed them, and then, with every mass set to 25 u, melted the middle of the stack at 5000 K, held it at 3200 K for 4.5 ps, cooled it to 1400 K in 9 ps and then to 100 K, and relaxed it. r²SCAN at 500 eV (PAW, Γ point, dipole correction) then relaxed it for up to 12 steps, towards 0.12 eV/Å. Atoms tagged 0 stayed where the potentials put them, and those tagged 2 moved as one body. The undoped stacks' and crystalline oxides' values were calculated beforehand in the DFT code, with the same PAW files. A threshold shift is the vacuum step of a blank, which is the same stack with a layer of HfO₂, less this stack's.", "check_against_measurements": "This method missed its check: for six elements, differences between mean shifts were 0.32 V off, where 0.25 was allowed and predicting no change gives 0.44. That supports a large change's direction, and not its size. The other quantities are unchecked. No measured shift was compared for Cs. No measured shift was compared for Tl.", "limits": "There is no silicon channel, gate metal or fixed charge, and the layer was put at the interface by hand. The potentials have no explicit long-range electrostatics. PET-MAD's energies favour large dipoles more than r²SCAN's do, so it probably exaggerates differences between layers. The slab's free faces can set its gap. The melt's height is fixed by an assumed volume for each oxide, which the added thickness mostly repeats.", "note": "This is one small glass. Its step scatters from glass to glass by 0.6 to 1.2 V, depending on the layer, so only the mean of many is a prediction. A state's shares are as the DFT code divides it among the atoms, and another division would give other shares.", "zero_of_the_shifts": "The blank only adds HfO₂ to HfO₂, which should shift nothing, yet its vacuum step lies 0.26 ± 0.05 V from that of the stack with no layer, for an unknown cause. So the zero of these shifts is unsure by about that much, and those from the blank were mostly more negative than the measured ones.", "threshold_shift_of_all_cells_V": {"mean": -1.722, "standard_error": 0.103, "cells": 122, "mean_from_the_stack_with_no_layer": -1.457}, "r2SCAN": {"vacuum_step_hafnia_less_silica_eV": -0.819, "slab_gap_eV": 3.58, "highest_filled_state_shares": {"O": 0.58, "Si": 0.0, "Hf": 0.04, "Cs": 0.0, "Tl": 0.37}, "lowest_empty_state_shares": {"O": 0.3, "Si": 0.0, "Hf": 0.06, "Cs": 0.08, "Tl": 0.55}, "threshold_shift_V": -0.807, "largest_force_left_eV_per_angstrom": 0.086, "dopants": {"Cs": {"effective_coordination_number": 5.64, "oxygen_bond_angstrom": 3.162, "share_of_its_oxygens_on_Si": 0.65, "share_of_its_oxygens_on_Hf": 0.35}, "Tl": {"effective_coordination_number": 2.84, "oxygen_bond_angstrom": 2.51, "share_of_its_oxygens_on_Si": 0.0, "share_of_its_oxygens_on_Hf": 1.0}}, "Si_O_Si_bridges": 48, "oxygens_on_one_Si": 1, "O_O_bonds": 0}, "structure_from_the_learned_potentials": {"cell_angstrom": [10.5, 10.5, 30.0], "elements": "O Si O O O O O O O O O O O Si Si Si O O Si Si O O O O Si Si O Si Si O Si O Si O O O O Si O Si Si O O O Si O O O O O Si O O O O O O O Si O Si O Si O O Si Si Si Si O O O O Hf O O O Hf O O O Hf O O Hf O O Hf Hf O O Hf O O O O Hf O O O O Hf Hf O Hf O Hf Hf O Hf O O O Hf O O Hf O O Hf O O O Hf Hf O Hf O O O O Hf Hf O O Hf O O O O O Hf O O Cs Tl Cs Cs Tl Cs O O Tl O Tl O", "tags": "100110001110111100110010000011100110110001111101011010011110000111001100121121222111221122211111122121222221211212221121221121112212211221112221111111111111", "positions_angstrom": [[7.975, 8.777, 12.284], [8.002, 7.991, 6.139], [7.133, 3.147, 7.51], [7.867, 6.616, 9.594], [1.012, 5.622, 10.565], [8.863, 3.274, 5.602], [6.727, 7.056, 5.752], [1.797, 2.548, 8.589], [9.98, 7.039, 12.27], [4.414, 5.526, 12.734], [3.19, 6.878, 10.864], [3.029, 1.208, 6.675], [0.019, 9.636, 12.208], [7.016, 10.088, 11.71], [9.724, 3.227, 11.836], [3.303, 6.708, 12.471], [7.755, 9.486, 5.477], [6.931, 1.698, 5.253], [4.803, 4.624, 11.405], [4.155, 9.579, 12.499], [6.109, 5.636, 7.885], [7.339, 0.576, 7.613], [10.298, 3.3, 10.332], [2.779, 5.827, 8.49], [5.842, 5.8, 6.298], [6.678, 1.872, 8.38], [9.803, 2.257, 8.057], [6.895, 0.259, 6.054], [4.913, 9.254, 9.647], [1.86, 6.154, 13.019], [0.538, 5.85, 12.106], [10.271, 7.116, 8.27], [10.006, 3.238, 6.739], [3.43, 0.168, 13.36], [5.479, 3.271, 11.911], [5.298, 10.439, 6.057], [5.83, 5.397, 10.472], [6.834, 2.439, 11.511], [10.113, 4.796, 7.185], [2.876, 5.554, 6.891], [8.895, 7.682, 8.928], [6.931, 2.254, 9.913], [8.511, 0.357, 11.078], [6.306, 9.945, 10.183], [9.451, 8.47, 11.735], [10.272, 1.81, 12.452], [8.03, 8.326, 7.723], [3.379, 4.336, 10.637], [1.516, 6.285, 6.306], [6.659, 1.107, 12.377], [10.056, 0.507, 11.446], [4.183, 9.732, 8.222], [8.124, 3.342, 11.959], [0.881, 2.665, 6.09], [4.234, 6.1, 6.167], [9.479, 8.559, 10.124], [3.672, 8.082, 13.156], [3.857, 9.494, 10.868], [2.549, 5.631, 10.042], [3.01, 3.944, 6.697], [10.464, 6.344, 6.846], [6.355, 4.455, 5.482], [4.367, 0.51, 7.26], [10.399, 4.459, 12.659], [0.435, 0.813, 10.103], [6.284, 6.397, 9.293], [2.219, 2.569, 7.009], [7.271, 3.165, 5.897], [0.36, 2.201, 9.274], [5.361, 7.713, 9.34], [9.401, 7.14, 5.84], [5.075, 1.674, 8.163], [7.436, 4.882, 20.28], [9.157, 10.037, 24.319], [1.981, 1.974, 18.936], [7.293, 7.32, 21.116], [5.657, 8.574, 22.926], [0.349, 3.683, 18.762], [2.157, 0.797, 22.739], [2.158, 3.322, 22.928], [7.408, 0.831, 24.695], [3.731, 3.09, 18.967], [4.174, 4.536, 20.407], [2.19, 4.545, 18.921], [7.406, 7.455, 23.216], [3.905, 6.081, 24.687], [0.521, 3.515, 16.811], [5.811, 0.861, 20.519], [2.158, 10.039, 24.321], [3.908, 8.889, 24.747], [9.155, 0.791, 22.736], [3.932, 8.27, 18.917], [3.983, 8.655, 17.099], [0.326, 4.762, 20.646], [5.354, 9.546, 19.735], [7.717, 10.322, 19.915], [9.258, 7.058, 17.322], [3.907, 0.831, 24.691], [2.157, 8.572, 22.928], [3.895, 7.087, 21.097], [5.658, 6.048, 22.734], [2.235, 5.784, 20.586], [3.907, 2.206, 23.22], [9.157, 3.317, 22.931], [5.657, 4.79, 24.316], [7.404, 3.641, 24.746], [3.906, 7.458, 23.218], [9.135, 1.143, 20.55], [7.406, 8.889, 24.742], [1.96, 0.819, 20.58], [3.856, 1.656, 20.977], [0.408, 3.638, 24.746], [7.38, 2.038, 21.144], [5.658, 10.04, 24.319], [9.159, 8.568, 22.928], [0.404, 6.079, 24.696], [9.16, 5.925, 20.555], [5.497, 1.973, 18.949], [9.16, 6.041, 22.735], [0.697, 8.471, 19.445], [2.151, 6.046, 22.737], [3.908, 3.64, 24.745], [0.42, 2.061, 21.155], [7.161, 8.457, 19.37], [0.407, 7.452, 23.221], [0.097, 10.239, 20.179], [5.683, 5.843, 20.673], [2.216, 7.088, 19.042], [0.408, 8.888, 24.747], [7.406, 6.082, 24.687], [2.492, 9.594, 19.687], [2.157, 4.79, 24.319], [7.406, 2.204, 23.221], [0.577, 7.244, 21.087], [7.609, 8.169, 17.444], [0.408, 2.203, 23.22], [5.657, 3.323, 22.925], [9.17, 6.313, 15.562], [5.627, 6.996, 19.029], [9.158, 7.698, 19.487], [5.66, 0.797, 22.739], [9.157, 4.789, 24.319], [0.405, 0.829, 24.691], [9.558, 5.343, 18.478], [6.341, 7.296, 14.772], [7.141, 3.651, 18.061], [2.606, 2.749, 13.665], [5.22, 0.556, 16.062], [9.132, 4.049, 15.285], [1.573, 8.815, 15.011], [9.385, 2.233, 18.885], [0.247, 8.341, 17.502], [10.363, 1.138, 16.826], [5.758, 9.412, 12.656], [2.663, 5.318, 16.548], [4.14, 3.569, 17.163]]}, "structure_after_r2SCAN": {"cell_angstrom": [10.5, 10.5, 30.0], "elements": "O Si O O O O O O O O O O O Si Si Si O O Si Si O O O O Si Si O Si Si O Si O Si O O O O Si O Si Si O O O Si O O O O O Si O O O O O O O Si O Si O Si O O Si Si Si Si O O O O Hf O O O Hf O O O Hf O O Hf O O Hf Hf O O Hf O O O O Hf O O O O Hf Hf O Hf O Hf Hf O Hf O O O Hf O O Hf O O Hf O O O Hf Hf O Hf O O O O Hf Hf O O Hf O O O O O Hf O O Cs Tl Cs Cs Tl Cs O O Tl O Tl O", "tags": "100110001110111100110010000011100110110001111101011010011110000111001100121121222111221122211111122121222221211212221121221121112212211221112221111111111111", "positions_angstrom": [[7.946, 8.803, 12.264], [8.002, 7.991, 6.139], [7.133, 3.147, 7.51], [7.866, 6.616, 9.59], [0.993, 5.649, 10.556], [8.863, 3.274, 5.602], [6.727, 7.056, 5.752], [1.797, 2.548, 8.589], [9.927, 7.04, 12.242], [4.384, 5.573, 12.723], [3.168, 6.907, 10.85], [3.029, 1.208, 6.675], [-0.008, 9.645, 12.199], [6.999, 10.116, 11.691], [9.728, 3.239, 11.836], [3.27, 6.755, 12.458], [7.755, 9.486, 5.477], [6.931, 1.698, 5.253], [4.782, 4.652, 11.409], [4.127, 9.627, 12.476], [6.109, 5.636, 7.885], [7.339, 0.576, 7.613], [10.309, 3.307, 10.332], [2.779, 5.827, 8.49], [5.842, 5.8, 6.298], [6.678, 1.872, 8.38], [9.803, 2.257, 8.057], [6.895, 0.259, 6.054], [4.908, 9.26, 9.645], [1.825, 6.21, 13.007], [0.513, 5.873, 12.095], [10.271, 7.116, 8.27], [10.006, 3.238, 6.739], [3.404, 0.233, 13.314], [5.483, 3.314, 11.924], [5.298, 10.439, 6.057], [5.813, 5.413, 10.469], [6.829, 2.475, 11.507], [10.113, 4.796, 7.185], [2.876, 5.554, 6.891], [8.895, 7.682, 8.928], [6.917, 2.278, 9.907], [8.499, 0.377, 11.059], [6.296, 9.967, 10.161], [9.423, 8.485, 11.724], [10.256, 1.817, 12.45], [8.03, 8.326, 7.723], [3.361, 4.357, 10.642], [1.516, 6.285, 6.306], [6.664, 1.135, 12.362], [10.039, 0.52, 11.44], [4.183, 9.732, 8.222], [8.129, 3.371, 11.934], [0.881, 2.665, 6.09], [4.234, 6.1, 6.167], [9.467, 8.575, 10.112], [3.635, 8.136, 13.131], [3.84, 9.518, 10.847], [2.532, 5.649, 10.043], [3.01, 3.944, 6.697], [10.464, 6.344, 6.846], [6.355, 4.455, 5.482], [4.367, 0.51, 7.26], [10.402, 4.475, 12.657], [0.425, 0.814, 10.097], [6.281, 6.404, 9.294], [2.219, 2.569, 7.009], [7.271, 3.165, 5.897], [0.36, 2.204, 9.276], [5.363, 7.721, 9.334], [9.401, 7.14, 5.84], [5.075, 1.674, 8.163], [7.17, 5.113, 20.233], [8.882, 10.257, 24.245], [1.69, 2.155, 18.849], [7.024, 7.564, 21.036], [5.382, 8.793, 22.852], [0.057, 3.903, 18.779], [1.882, 1.016, 22.665], [1.883, 3.542, 22.854], [7.132, 1.05, 24.621], [3.445, 3.27, 18.863], [3.945, 4.77, 20.262], [1.911, 4.733, 18.889], [7.131, 7.675, 23.142], [3.63, 6.301, 24.613], [0.272, 3.776, 16.804], [5.542, 1.089, 20.442], [1.882, 10.258, 24.247], [3.633, 9.109, 24.673], [8.88, 1.011, 22.662], [3.67, 8.512, 18.843], [3.718, 8.964, 17.041], [0.047, 4.999, 20.604], [5.092, 9.778, 19.655], [7.442, 10.555, 19.807], [9.034, 7.292, 17.268], [3.632, 1.051, 24.617], [1.882, 8.791, 22.854], [3.626, 7.307, 21.029], [5.383, 6.267, 22.66], [1.981, 6.009, 20.515], [3.632, 2.426, 23.146], [8.882, 3.536, 22.857], [5.382, 5.01, 24.242], [7.129, 3.861, 24.672], [3.63, 7.677, 23.144], [8.862, 1.346, 20.476], [7.131, 9.109, 24.668], [1.682, 1.031, 20.516], [3.578, 1.884, 20.885], [0.133, 3.858, 24.672], [7.114, 2.251, 21.07], [5.383, 10.26, 24.245], [8.884, 8.788, 22.854], [0.129, 6.299, 24.622], [8.886, 6.172, 20.494], [5.249, 2.212, 18.876], [8.885, 6.26, 22.661], [0.445, 8.701, 19.388], [1.876, 6.265, 22.663], [3.633, 3.86, 24.671], [0.144, 2.304, 21.06], [6.899, 8.687, 19.28], [0.132, 7.671, 23.147], [-0.165, 10.448, 20.157], [5.414, 6.079, 20.598], [1.961, 7.302, 18.968], [0.133, 9.108, 24.673], [7.131, 6.302, 24.613], [2.223, 9.814, 19.626], [1.882, 5.009, 24.245], [7.131, 2.423, 23.147], [0.309, 7.472, 21.016], [7.366, 8.386, 17.354], [0.132, 2.423, 23.146], [5.382, 3.543, 22.851], [9.029, 6.502, 15.526], [5.36, 7.235, 18.95], [8.894, 7.93, 19.414], [5.385, 1.017, 22.665], [8.882, 5.008, 24.245], [0.13, 1.048, 24.617], [9.301, 5.572, 18.434], [6.226, 7.348, 14.748], [6.931, 3.872, 18.042], [2.629, 2.807, 13.81], [5.239, 0.677, 16.023], [8.926, 4.239, 15.26], [1.501, 8.964, 14.996], [9.108, 2.425, 18.797], [0.004, 8.586, 17.439], [10.384, 1.365, 16.823], [5.729, 9.456, 12.629], [2.25, 5.44, 16.478], [3.725, 3.634, 17.015]]}, "run_times": ["melt and quench of 2 cells with the learned potential PET-MAD, 64 runs (156 atoms): 1,880 to 4,487 s each on 4 vCPUs (AMD EPYC, Intel Xeon).", "r²SCAN relaxation, 124 runs (156 atoms): 123 to 1,184 s each on 16 vCPUs (AMD EPYC, Intel Xeon).", "HSE06 single point, 4 runs (156 atoms): 455 to 1,571 s each on 16 vCPUs (AMD EPYC, Intel Xeon)."]}